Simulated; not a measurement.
{"material": "K on AlP(110)", "family": "semiconductors under one contact", "design": {"semiconductor": "AlP", "face": "(110)", "contact": "K"}, "name": "K on AlP(110)", "semiconductor": "AlP", "semiconductor_face": "(110)", "contact": "K", "contact_structure": "bcc", "contact_space_group": "Im-3m", "spin": "none, so any magnetic order is left out", "terminating_element": null, "segregated_element": null, "method": "Periodic cells of alternating semiconductor and contact, each with two interfaces and its own orientation of the contact, which takes the strain. The learned potential PET-MAD chose each cell's endings and arrangement. Our DFT code then relaxed all but the semiconductor's middle in r²SCAN (PAW, 480 eV). A barrier joins r²SCAN's Fermi level to the bulk's HSE06 band edges through the electrostatic potential in that middle, with spin–orbit coupling in the valence edge. It and the interface energy are means of the cell's two interfaces. The interface energy is against the bulk semiconductor and the strained contact, whose strain energy is the learned potential's, at the chemical potentials given, which are in the middle of any range that is left free, and against the pure element for any added atoms. That with no reservoir has each cell at the potentials that favour it least, of those that the two crystals allow. A relaxation has settled once its forces are under 0.12 eV/Å and the next step promises under 0.03 eV, or once they are under 0.35 eV/Å and two steps have gained under 0.03 eV.", "check_against_measurements": {"summary": "The calculated electron barriers were compared with 84 published values, for cleanly laid metals and a few silicides on 16 semiconductors, and their difference between two semiconductors under one contact was 0.42 eV off (root mean square), or 0.38 eV without two partly finished cases. Diamond, SiC, GaN and ZnO were then set aside, as their barriers had been 0.6 to 1.2 eV off in separate checks of changing the contact, and on the other eleven it was 0.30 eV off, against 0.58 eV for predicting none, with barriers that were 0.16 eV too low on average, and nearly 0.4 eV on ZnS, ZnTe and CdTe. The difference between two contacts on one III–V crystal was worse than predicting none, and so was that between two nitrides or other such compounds on Si or Ge. On Ge, counting a later comparison, six of the seven contacts that were calculated under 0.35 eV measure 0.49 to 0.60. The ordered alloys, InAs, GaSb, AlSb, AlP, BP, BAs, BeTe, CdSe, the polar faces of CdS, compound contacts on any of these but Si and Ge, hole barriers, interface energies and the effect of changing the face are unchecked.", "properties": {"electron barrier": {"bar": "missed, with an error in a change of 0.42 eV, against a bar of 0.40 and 1.50 for predicting no change, once two partly finished cases are counted", "least_change_taken_as_resolved": "0.45 eV"}}, "failed": {"a barrier's change between two contacts on one III–V crystal": "an error in a change of 0.22 eV, against a bar of 0.40 and 0.17 for predicting no change", "a barrier's change between two nitrides or other such compounds on Si or Ge": "an error in a change of 0.36 eV, against a bar of 0.40 and 0.26 for predicting no change"}}, "notes": ["every interface is clean and at 0 K; the search lets the outer 3 to 4 Å of each crystal mix, which for a reactive metal can take up most or all of the contact, as that may be only 11 Å thick", "the search is short and can miss the lowest arrangement, and the barriers have no image lowering or band bending", "the k-mesh is shifted to leave out the zone's centre, so states at a band's very edge aren't sampled; a negative barrier means that the Fermi level lies in the band, and its size is rough", "VASP supplied the band edges' small steps from the k-mesh to the true extrema, and the spin–orbit shift"], "caution": "Some of these results are doubtful; see the notes after them.", "electron_barrier_eV": 0.41, "hole_barrier_eV": 1.85, "hse06_band_gap_eV": 2.26, "interface_energy_J_per_m2": 0.38, "interface_energy_with_no_reservoir_J_per_m2": 0.56, "values_are": "means over the cells", "cells_without_a_result": 0, "barrier_standard_error_eV": 0.12, "barrier_standard_error_is": "from the difference between a cell's two interfaces", "chemical_potentials_against_the_elements_eV": {"Al": -0.75, "P": -0.75, "K": 0.0}, "cells": [{"contact_face": "(100)", "contact_strains_percent": [2.4, -3.4], "area_angstrom2": 84.7, "formula": "Al58K18P61", "electron_barrier_eV": 0.39, "hole_barrier_eV": 1.86, "interface_energy_J_per_m2": 0.31, "rough_electron_barriers_at_the_semiconductors_upper_and_lower_faces_from_the_field_in_its_middle_eV": [0.33, 0.46], "k_mesh": [4, 2, 1], "largest_force_eV_per_angstrom": 0.119, "relaxation_settled": true, "thickest_mixed_layer_angstrom": 1.2, "contact_atoms": 18, "contact_atoms_over_3.6_angstrom_from_the_semiconductors": 5, "structure_from_the_learned_potential": {"lattice_angstrom": [[-7.738, 0.0, 0.0], [-3.869, -10.944, 0.0], [0.348, 4.233, 42.056]], "species": ["K", "K", "K", "K", "K", "P", "P", "K", "P", "P", "K", "Al", "Al", "P", "Al", "Al", "Al", "P", "P", "Al", "P", "P", "P", "Al", "Al", "P", "P", "Al", "Al", "Al", "Al", "Al", "Al", "P", "P", "P", "P", "Al", "P", "Al", "P", "Al", "P", "Al", "P", "Al", "P", "Al", "P", "Al", "P", "Al", "P", "Al", "P", "Al", "P", "Al", "P", "Al", "P", "Al", "P", "Al", "P", "Al", "P", "Al", "P", "Al", "P", "Al", "P", "Al", "P", "Al", "P", "Al", "P", "Al", "P", "Al", "P", "Al", "P", "Al", "P", "Al", "P", "Al", "P", "Al", "P", "P", "P", "P", "P", "Al", "Al", "Al", "Al", "Al", "Al", "Al", "P", "Al", "P", "P", "P", "P", "P", "P", "Al", "Al", "Al", "Al", "P", "Al", "Al", "Al", "P", "P", "P", "P", "Al", "K", "K", "K", "P", "K", "K", "K", "K", "K", "K", "K", "K"], "cartesian_positions_angstrom": [[-7.886, -4.233, -16.926], [-7.676, -9.124, -16.39], [-7.413, -0.581, -16.424], [-3.645, -7.724, -15.648], [-3.912, -2.102, -14.99], [-0.937, -2.272, -14.047], [-6.664, -3.182, -13.988], [-5.994, -6.109, -13.954], [-9.835, -9.702, -13.776], [-5.831, -9.477, -13.689], [-9.496, -5.177, -13.29], [-0.219, -0.078, -13.183], [-7.815, -10.38, -12.908], [-3.894, -6.867, -11.789], [-5.95, -2.643, -11.731], [-9.773, -8.303, -11.64], [-1.755, -2.359, -11.625], [-7.773, -7.028, -11.656], [-3.895, -1.35, -11.599], [-5.777, -8.273, -11.538], [-7.624, -1.12, -11.163], [-1.917, -4.088, -9.91], [-5.817, -4.136, -9.848], [-3.864, -5.502, -9.837], [-7.747, -5.55, -9.799], [-9.639, -9.524, -9.601], [-5.815, -9.577, -9.578], [-3.881, 0.0, -9.57], [-7.7, 0.157, -9.296], [-5.809, -2.808, -7.807], [-1.928, -2.788, -7.822], [-5.818, -8.127, -7.716], [-9.641, -8.117, -7.713], [-3.859, -6.779, -7.802], [-7.73, -6.746, -7.743], [-3.874, -1.435, -7.727], [-7.731, -1.434, -7.611], [-7.736, -5.441, -5.785], [-9.667, -9.562, -5.822], [-3.865, -5.472, -5.816], [-5.805, -9.56, -5.818], [-3.868, -0.005, -5.806], [-5.791, -4.105, -5.818], [0.001, 0.014, -5.756], [-1.941, -4.099, -5.834], [-5.804, -2.736, -3.869], [-7.738, -6.84, -3.869], [-1.935, -2.736, -3.869], [-3.869, -6.84, -3.869], [-5.804, -8.208, -3.869], [-3.869, -1.368, -3.869], [-9.673, -8.208, -3.869], [-7.738, -1.368, -3.869], [-3.869, 0.0, -1.935], [-5.804, -4.104, -1.935], [0.0, 0.0, -1.935], [-1.935, -4.104, -1.935], [-3.869, -5.472, -1.935], [-5.804, -9.576, -1.935], [-7.738, -5.472, -1.935], [-9.673, -9.576, -1.935], [-5.804, -8.208, 0.0], [-3.869, -1.368, 0.0], [-9.673, -8.208, 0.0], [-7.738, -1.368, 0.0], [-1.935, -2.736, 0.0], [-3.869, -6.84, 0.0], [-5.804, -2.736, 0.0], [-7.738, -6.84, 0.0], [-3.869, -5.472, 1.935], [-5.804, -9.576, 1.935], [-7.738, -5.472, 1.935], [-9.673, -9.576, 1.935], [0.0, 0.0, 1.935], [-1.935, -4.104, 1.935], [-3.869, 0.0, 1.935], [-5.804, -4.104, 1.935], [-1.935, -2.736, 3.869], [-3.869, -6.84, 3.869], [-5.804, -2.736, 3.869], [-7.738, -6.84, 3.869], [-9.673, -8.208, 3.869], [-7.738, -1.368, 3.869], [-5.804, -8.208, 3.869], [-3.869, -1.368, 3.869], [-0.002, 0.008, 5.784], [-1.936, -4.113, 5.808], [-3.872, 0.006, 5.778], [-5.812, -4.109, 5.816], [-7.742, -5.482, 5.813], [-9.672, -9.573, 5.816], [-3.876, -5.471, 5.794], [-5.808, -9.574, 5.821], [-3.873, -1.39, 7.697], [-3.88, -6.864, 7.731], [-7.743, -1.371, 7.72], [-7.745, -6.835, 7.791], [-9.673, -8.202, 7.738], [-5.827, -8.207, 7.747], [-1.931, -2.751, 7.73], [-5.812, -2.751, 7.745], [-3.897, -0.002, 9.571], [-7.763, 0.017, 9.608], [-3.856, -5.494, 9.629], [-1.924, -4.131, 9.675], [-7.734, -5.498, 9.748], [-9.693, -9.553, 9.709], [-5.794, -4.129, 9.707], [-5.835, -9.551, 9.737], [-3.88, -1.428, 11.498], [-7.764, -1.433, 11.512], [-3.853, -6.834, 11.652], [-1.953, -2.798, 11.612], [-5.85, -2.784, 11.649], [-9.615, -8.187, 11.662], [-5.821, -8.138, 11.676], [-7.744, -6.758, 11.811], [-7.584, -10.386, 12.628], [-3.98, -4.899, 12.952], [-11.531, -10.606, 12.935], [-9.548, -9.638, 13.64], [-2.033, -3.934, 13.682], [-5.922, -3.956, 13.734], [-5.691, -9.52, 13.688], [-7.856, -5.421, 13.88], [-4.07, -1.713, 14.881], [-3.116, -7.328, 15.136], [-8.268, -2.921, 16.394], [-8.004, -6.105, 16.106], [-7.484, -9.085, 16.295], [-5.153, -5.037, 16.852], [-8.671, -6.199, 19.112], [-4.384, -1.477, 19.605], [-4.091, -9.664, 19.545], [-7.657, -8.998, 22.574], [-4.617, -5.516, 21.789], [-8.459, -2.71, 21.867]]}, "structure_relaxed_in_r2scan": {"lattice_angstrom": [[-7.738, 0.0, 0.0], [-3.869, -10.944, 0.0], [0.337, 4.302, 41.964]], "species": ["K", "K", "K", "K", "K", "P", "P", "K", "P", "P", "K", "Al", "Al", "P", "Al", "Al", "Al", "P", "P", "Al", "P", "P", "P", "Al", "Al", "P", "P", "Al", "Al", "Al", "Al", "Al", "Al", "P", "P", "P", "P", "Al", "P", "Al", "P", "Al", "P", "Al", "P", "Al", "P", "Al", "P", "Al", "P", "Al", "P", "Al", "P", "Al", "P", "Al", "P", "Al", "P", "Al", "P", "Al", "P", "Al", "P", "Al", "P", "Al", "P", "Al", "P", "Al", "P", "Al", "P", "Al", "P", "Al", "P", "Al", "P", "Al", "P", "Al", "P", "Al", "P", "Al", "P", "Al", "P", "P", "P", "P", "P", "Al", "Al", "Al", "Al", "Al", "Al", "Al", "P", "Al", "P", "P", "P", "P", "P", "P", "Al", "Al", "Al", "Al", "P", "Al", "Al", "Al", "P", "P", "P", "P", "Al", "K", "K", "K", "P", "K", "K", "K", "K", "K", "K", "K", "K"], "cartesian_positions_angstrom": [[-7.853, -4.195, -16.968], [-7.656, -9.185, -16.437], [-7.384, -0.624, -16.454], [-3.622, -7.747, -15.9], [-3.899, -2.171, -15.03], [-0.926, -2.268, -14.022], [-6.672, -3.225, -13.942], [-5.979, -6.167, -14.051], [-9.856, -9.669, -13.759], [-5.839, -9.48, -13.668], [-9.488, -5.209, -13.379], [-0.216, -0.066, -13.194], [-7.83, -10.386, -12.936], [-3.901, -6.862, -11.769], [-5.959, -2.641, -11.725], [-9.772, -8.291, -11.649], [-1.768, -2.362, -11.636], [-7.773, -7.016, -11.655], [-3.906, -1.338, -11.6], [-5.786, -8.268, -11.551], [-7.634, -1.118, -11.164], [-1.923, -4.082, -9.902], [-5.818, -4.121, -9.827], [-3.869, -5.501, -9.84], [-7.75, -5.54, -9.815], [-9.642, -9.516, -9.602], [-5.824, -9.566, -9.576], [-3.886, 0.002, -9.59], [-7.706, 0.162, -9.302], [-5.809, -2.804, -7.81], [-1.933, -2.789, -7.833], [-5.823, -8.125, -7.72], [-9.644, -8.118, -7.719], [-3.863, -6.779, -7.795], [-7.736, -6.74, -7.745], [-3.875, -1.426, -7.732], [-7.737, -1.434, -7.612], [-7.738, -5.441, -5.791], [-9.668, -9.56, -5.818], [-3.867, -5.474, -5.82], [-5.809, -9.558, -5.814], [-3.869, -0.008, -5.813], [-5.792, -4.101, -5.813], [-0.001, 0.013, -5.763], [-1.944, -4.095, -5.831], [-5.804, -2.736, -3.869], [-7.738, -6.84, -3.869], [-1.935, -2.736, -3.869], [-3.869, -6.84, -3.869], [-5.804, -8.208, -3.869], [-3.869, -1.368, -3.869], [-9.673, -8.208, -3.869], [-7.738, -1.368, -3.869], [-3.869, 0.0, -1.935], [-5.804, -4.104, -1.935], [0.0, 0.0, -1.935], [-1.935, -4.104, -1.935], [-3.869, -5.472, -1.935], [-5.804, -9.576, -1.935], [-7.738, -5.472, -1.935], [-9.673, -9.576, -1.935], [-5.804, -8.208, 0.0], [-3.869, -1.368, 0.0], [-9.673, -8.208, 0.0], [-7.738, -1.368, 0.0], [-1.935, -2.736, 0.0], [-3.869, -6.84, 0.0], [-5.804, -2.736, 0.0], [-7.738, -6.84, 0.0], [-3.869, -5.472, 1.935], [-5.804, -9.576, 1.935], [-7.738, -5.472, 1.935], [-9.673, -9.576, 1.935], [0.0, 0.0, 1.935], [-1.935, -4.104, 1.935], [-3.869, 0.0, 1.935], [-5.804, -4.104, 1.935], [-1.935, -2.736, 3.869], [-3.869, -6.84, 3.869], [-5.804, -2.736, 3.869], [-7.738, -6.84, 3.869], [-9.673, -8.208, 3.869], [-7.738, -1.368, 3.869], [-5.804, -8.208, 3.869], [-3.869, -1.368, 3.869], [-0.002, 0.003, 5.801], [-1.932, -4.112, 5.799], [-3.872, 0.001, 5.795], [-5.806, -4.11, 5.806], [-7.738, -5.487, 5.828], [-9.673, -9.571, 5.811], [-3.871, -5.474, 5.808], [-5.808, -9.573, 5.812], [-3.87, -1.386, 7.707], [-3.873, -6.852, 7.735], [-7.739, -1.375, 7.722], [-7.737, -6.837, 7.787], [-9.669, -8.207, 7.757], [-5.811, -8.214, 7.763], [-1.929, -2.755, 7.741], [-5.809, -2.756, 7.755], [-3.879, 0.014, 9.61], [-7.75, 0.032, 9.623], [-3.859, -5.493, 9.666], [-1.926, -4.129, 9.672], [-7.737, -5.502, 9.769], [-9.679, -9.547, 9.711], [-5.801, -4.129, 9.698], [-5.814, -9.54, 9.731], [-3.876, -1.422, 11.498], [-7.753, -1.42, 11.506], [-3.85, -6.838, 11.658], [-1.953, -2.788, 11.626], [-5.832, -2.782, 11.656], [-9.598, -8.228, 11.711], [-5.829, -8.181, 11.732], [-7.741, -6.755, 11.812], [-7.606, -10.318, 12.582], [-3.962, -4.864, 12.924], [-11.534, -10.602, 12.979], [-9.552, -9.662, 13.672], [-2.008, -3.924, 13.676], [-5.925, -3.949, 13.722], [-5.703, -9.562, 13.72], [-7.846, -5.408, 13.881], [-4.06, -1.667, 14.845], [-3.157, -7.331, 15.119], [-8.254, -2.825, 16.303], [-8.036, -6.064, 16.081], [-7.491, -9.052, 16.285], [-5.176, -5.026, 16.862], [-8.643, -6.189, 19.079], [-4.398, -1.477, 19.67], [-4.145, -9.652, 19.611], [-7.695, -9.011, 22.512], [-4.602, -5.513, 21.765], [-8.475, -2.72, 21.886]]}}, {"contact_face": "(110)", "contact_strains_percent": [2.4, 2.4], "area_angstrom2": 42.3, "formula": "Al30K9P31", "electron_barrier_eV": 0.42, "hole_barrier_eV": 1.84, "interface_energy_J_per_m2": 0.45, "rough_electron_barriers_at_the_semiconductors_upper_and_lower_faces_from_the_field_in_its_middle_eV": [0.2, 0.64], "k_mesh": [6, 4, 1], "largest_force_eV_per_angstrom": 0.086, "relaxation_settled": true, "thickest_mixed_layer_angstrom": 1.1, "contact_atoms": 9, "contact_atoms_over_3.6_angstrom_from_the_semiconductors": 3, "structure_from_the_learned_potential": {"lattice_angstrom": [[0.0, 5.472, 0.0], [-7.738, 0.0, 0.0], [3.798, -0.899, 43.803]], "species": ["K", "K", "P", "K", "Al", "P", "P", "Al", "P", "Al", "Al", "P", "P", "P", "Al", "Al", "Al", "Al", "P", "P", "Al", "P", "Al", "P", "Al", "P", "Al", "P", "Al", "P", "Al", "P", "Al", "P", "Al", "P", "Al", "P", "Al", "P", "Al", "P", "Al", "P", "Al", "P", "Al", "P", "P", "P", "Al", "Al", "Al", "Al", "P", "P", "P", "P", "Al", "Al", "Al", "Al", "P", "P", "K", "K", "K", "K", "K", "K"], "cartesian_positions_angstrom": [[-1.757, 1.754, -16.673], [-6.163, 1.849, -16.611], [-0.129, 4.594, -16.101], [-3.537, 3.91, -14.87], [0.007, 5.468, -13.872], [-5.773, 1.466, -13.629], [-1.943, 1.442, -13.592], [-3.878, 0.58, -12.733], [0.008, 4.197, -11.762], [-5.873, 2.761, -11.657], [-1.845, 2.756, -11.638], [-3.861, 4.068, -11.525], [-5.798, 1.389, -9.695], [-1.923, 1.386, -9.683], [-7.729, 5.48, -9.747], [-3.862, 5.477, -9.594], [-5.81, 2.738, -7.744], [-1.917, 2.74, -7.739], [-7.732, 4.119, -7.785], [-3.864, 4.095, -7.696], [-3.867, 0.015, -5.787], [-5.807, 1.371, -5.807], [0.004, -0.008, -5.819], [-1.925, 1.37, -5.805], [-1.935, 2.736, -3.869], [-3.869, 4.104, -3.869], [-5.804, 2.736, -3.869], [0.0, 4.104, -3.869], [0.0, 0.0, -1.935], [-1.935, 1.368, -1.935], [-3.869, 0.0, -1.935], [-5.804, 1.368, -1.935], [-5.804, 2.736, 0.0], [0.0, 4.104, 0.0], [-1.935, 2.736, 0.0], [-3.869, 4.104, 0.0], [-3.869, 0.0, 1.935], [-5.804, 1.368, 1.935], [0.0, 0.0, 1.935], [-1.935, 1.368, 1.935], [-1.935, 2.736, 3.869], [-3.869, 4.104, 3.869], [-5.804, 2.736, 3.869], [0.0, 4.104, 3.869], [-0.004, 0.002, 5.782], [-1.938, 1.363, 5.822], [-3.873, 0.002, 5.784], [-5.807, 1.363, 5.822], [-7.745, 4.089, 7.724], [-3.876, 4.091, 7.73], [-1.943, 2.73, 7.737], [-5.81, 2.73, 7.737], [-7.749, 5.467, 9.609], [-3.88, 5.459, 9.625], [-1.946, 1.362, 9.716], [-5.813, 1.362, 9.716], [-0.016, 4.072, 11.568], [-3.884, 4.066, 11.604], [-1.944, 2.707, 11.664], [-5.826, 2.708, 11.664], [-3.888, 0.464, 12.938], [-0.019, 0.414, 12.97], [-1.946, 1.46, 13.752], [-5.827, 1.46, 13.751], [-3.897, 3.506, 15.662], [-0.027, 1.198, 16.588], [-4.554, 0.913, 19.926], [-0.939, 3.789, 19.857], [-3.942, 3.702, 24.459], [-0.149, 1.047, 23.149]]}, "structure_relaxed_in_r2scan": {"lattice_angstrom": [[0.0, 5.472, 0.0], [-7.738, 0.0, 0.0], [3.795, -0.882, 43.787]], "species": ["K", "K", "P", "K", "Al", "P", "P", "Al", "P", "Al", "Al", "P", "P", "P", "Al", "Al", "Al", "Al", "P", "P", "Al", "P", "Al", "P", "Al", "P", "Al", "P", "Al", "P", "Al", "P", "Al", "P", "Al", "P", "Al", "P", "Al", "P", "Al", "P", "Al", "P", "Al", "P", "Al", "P", "P", "P", "Al", "Al", "Al", "Al", "P", "P", "P", "P", "Al", "Al", "Al", "Al", "P", "P", "K", "K", "K", "K", "K", "K"], "cartesian_positions_angstrom": [[-1.726, 1.752, -16.716], [-6.12, 1.847, -16.634], [-0.097, 4.595, -16.06], [-3.552, 3.909, -14.923], [0.002, 5.441, -13.875], [-5.79, 1.455, -13.62], [-1.95, 1.425, -13.599], [-3.887, 0.568, -12.759], [0.001, 4.186, -11.753], [-5.879, 2.757, -11.665], [-1.856, 2.748, -11.654], [-3.868, 4.065, -11.536], [-5.803, 1.387, -9.694], [-1.928, 1.385, -9.686], [-7.734, 5.474, -9.755], [-3.866, 5.475, -9.61], [-5.814, 2.735, -7.752], [-1.918, 2.737, -7.748], [-7.735, 4.12, -7.78], [-3.867, 4.093, -7.705], [-3.868, 0.011, -5.796], [-5.808, 1.372, -5.805], [0.002, -0.007, -5.824], [-1.927, 1.372, -5.804], [-1.935, 2.736, -3.869], [-3.869, 4.104, -3.869], [-5.804, 2.736, -3.869], [0.0, 4.104, -3.869], [0.0, 0.0, -1.935], [-1.935, 1.368, -1.935], [-3.869, 0.0, -1.935], [-5.804, 1.368, -1.935], [-5.804, 2.736, 0.0], [0.0, 4.104, 0.0], [-1.935, 2.736, 0.0], [-3.869, 4.104, 0.0], [-3.869, 0.0, 1.935], [-5.804, 1.368, 1.935], [0.0, 0.0, 1.935], [-1.935, 1.368, 1.935], [-1.935, 2.736, 3.869], [-3.869, 4.104, 3.869], [-5.804, 2.736, 3.869], [0.0, 4.104, 3.869], [-0.004, -0.004, 5.802], [-1.938, 1.365, 5.815], [-3.873, -0.005, 5.805], [-5.807, 1.365, 5.815], [-7.745, 4.089, 7.728], [-3.876, 4.092, 7.736], [-1.943, 2.723, 7.763], [-5.809, 2.723, 7.763], [-7.749, 5.468, 9.649], [-3.88, 5.463, 9.669], [-1.947, 1.365, 9.722], [-5.813, 1.365, 9.723], [-0.014, 4.081, 11.571], [-3.884, 4.077, 11.604], [-1.944, 2.692, 11.708], [-5.823, 2.692, 11.709], [-3.886, 0.502, 12.936], [-0.016, 0.432, 12.984], [-1.942, 1.46, 13.762], [-5.829, 1.459, 13.763], [-3.89, 3.504, 15.573], [-0.028, 1.253, 16.465], [-4.542, 0.945, 19.928], [-0.908, 3.802, 19.82], [-3.97, 3.701, 24.46], [-0.148, 1.054, 23.134]]}}], "notes_on_the_results": {"notes": ["the search could add or remove atoms at the chemical potentials given, as if from a reservoir, and the interface energy includes what that gained; had the two crystals been their only source, with pure elements left over, the same cells would give 0.56 J/m², or less if those elements reacted in turn", "in cell 1 the thin contact has sheared, changed its structure or lost its order, as most atoms in its middle have left its crystal's sites, and the interface energy includes what that gained"]}, "run_times": ["structure search with the learned potential PET-MAD, 2 runs (70 to 137 atoms): 288 to 491 s each on 16 vCPUs (AMD EPYC).", "r²SCAN relaxation in our DFT code, 2 runs (70 to 137 atoms): 36 to 78 s each on 16 vCPUs (AMD EPYC).", "r²SCAN single point in our DFT code (137 atoms): 249 s on 16 vCPUs (AMD EPYC).", "r²SCAN single point in our DFT code (70 atoms): 41 s on 16 vCPUs (AMD EPYC)."]}